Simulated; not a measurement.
{"formula": "Sc4SiTe2Se", "space_group": "P2/m", "property": "band gap", "method": {"name": "HSE06, without phonons or spin–orbit coupling, but for the values that name the coupling", "program": "dft", "known_error": "In our tests HSE06 closed several narrow gaps, of up to 0.3 eV, and an optical one of 0.75 eV. A zero can also be false where the real crystal has a lower symmetry."}, "notes": ["The calculation keeps the crystal's symmetry, so it could miss a gap that needs orbitals or charges to order, or atoms to pair."], "values": {"band_gap_eV": 0.0, "band_gap_with_spin_orbit_eV": 0.0}, "structure": {"cell": {"a": 6.919, "b": 3.982, "c": 7.053, "beta": 108.96}, "sites": [["Sc", "2m", 0.2485, 0, 0.7843], ["Sc", "2n", 0.2281, 0.5, 0.2146], ["Si", "1a", 0, 0, 0], ["Te", "1f", 0, 0.5, 0.5], ["Te", "1g", 0.5, 0, 0.5], ["Se", "1e", 0.5, 0.5, 0]], "relaxed_in": "r²SCAN", "starting_structure": "a calculated one from the Alexandria database"}, "ground_state": {"method": "r²SCAN", "program": "dft", "energy_above_hull_meV_per_atom": 5, "band_gap_eV": 0.0, "band_gap_with_spin_orbit_eV": 0.0, "magnetic_order": "none"}, "notes_on_the_results": {"notes": ["When HSE06 is made self-consistent with spin–orbit coupling, there is still no gap."]}, "run_times": {"this_property": ["HSE06 single point with band energies (8 atoms, 80 k-points, bands at 8 k-points): 23 s on 16 vCPUs (AMD EPYC).", "r²SCAN+SOC single point with band energies (8 atoms, 144 k-points, with a search for the band edges over many further k-points): 13 s on 16 vCPUs (AMD EPYC).", "HSE06+SOC single point with band energies (8 atoms, 80 k-points, bands at 1 k-point): 2.2 min on 16 vCPUs (AMD EPYC).", "Together these used 45 vCPU-minutes."]}}